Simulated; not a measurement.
{"material": "amorphous SiO₂/largely crystalline HfO₂ with an oxide layer of 75% Ga and 25% Nb", "family": "dipole layers between amorphous silica and largely crystalline hafnia", "design": {"dopant": "Nb", "codopant": "Ga", "share": 75}, "added_cations_1e14_per_cm2": {"Ga": 5.44, "Nb": 1.81}, "method": "Learned potentials made this structure. NEP89 quenched the two films, and PET-MAD relaxed them, and then, with every mass set to 25 u, melted the middle of the stack at 5000 K, held it at 3200 K for 4.5 ps, cooled it to 1400 K in 9 ps and then to 100 K, and relaxed it. r²SCAN at 500 eV (PAW, Γ point, dipole correction) then relaxed it for up to 12 steps, towards 0.12 eV/Å. Atoms tagged 0 stayed where the potentials put them, and those tagged 2 moved as one body. The undoped stacks' and crystalline oxides' values were calculated beforehand in the DFT code, with the same PAW files. A threshold shift is the vacuum step of a blank, which is the same stack with a layer of HfO₂, less this stack's.", "check_against_measurements": "This method missed its check: for six elements, differences between mean shifts were 0.32 V off, where 0.25 was allowed and predicting no change gives 0.44. That supports a large change's direction, and not its size. The other quantities are unchecked. No measured shift was compared for Ga. No measured shift was compared for Nb.", "limits": "There is no silicon channel, gate metal or fixed charge, and the layer was put at the interface by hand. The potentials have no explicit long-range electrostatics. PET-MAD's energies favour large dipoles more than r²SCAN's do, so it probably exaggerates differences between layers. The slab's free faces can set its gap. The melt's height is fixed by an assumed volume for each oxide, which the added thickness mostly repeats.", "note": "This is one small glass. Its step scatters from glass to glass by 0.6 to 1.2 V, depending on the layer, so only the mean of many is a prediction. A state's shares are as the DFT code divides it among the atoms, and another division would give other shares.", "zero_of_the_shifts": "The blank only adds HfO₂ to HfO₂, which should shift nothing, yet its vacuum step lies 0.26 ± 0.05 V from that of the stack with no layer, for an unknown cause. So the zero of these shifts is unsure by about that much, and those from the blank were mostly more negative than the measured ones.", "threshold_shift_of_all_cells_V": {"mean": 0.107, "standard_error": 0.062, "cells": 126, "mean_from_the_stack_with_no_layer": 0.369}, "r2SCAN": {"vacuum_step_hafnia_less_silica_eV": -1.02, "slab_gap_eV": 3.67, "highest_filled_state_shares": {"O": 0.95, "Si": 0.0, "Hf": 0.02, "Ga": 0.03, "Nb": 0.0}, "lowest_empty_state_shares": {"O": 0.38, "Si": 0.0, "Hf": 0.13, "Ga": 0.05, "Nb": 0.44}, "threshold_shift_V": -0.071, "largest_force_left_eV_per_angstrom": 0.11, "dopants": {"Ga": {"effective_coordination_number": 3.89, "oxygen_bond_angstrom": 1.85, "share_of_its_oxygens_on_Si": 0.33, "share_of_its_oxygens_on_Hf": 0.61}, "Nb": {"effective_coordination_number": 4.68, "oxygen_bond_angstrom": 1.91, "share_of_its_oxygens_on_Si": 0.11, "share_of_its_oxygens_on_Hf": 0.67}}, "Si_O_Si_bridges": 43, "oxygens_on_one_Si": 9, "O_O_bonds": 0}, "structure_from_the_learned_potentials": {"cell_angstrom": [10.5, 10.5, 29.0], "elements": "O O O Si O O Si Si O O O O O O Si O O Si Si O O O Si O O Si Si Si Si O O O Si Si O O O O O O O O O Si O Si O O O O O O Si Si Si O Si O Si O Si O O Si O Si Si O O O O O O O Hf Hf O O O Hf O O O Hf O Hf Hf O O O O Hf O Hf O O Hf O Hf O Hf O O Hf O Hf O O O O O O Hf O O O O Hf Hf Hf O O O O O Hf O Hf O O O Hf Hf Hf O O Hf O Hf O O O O O O O Ga O O Ga Ga Ga Nb O O Ga O O Nb O O Ga O O O O", "tags": "0101010001001100011110011111000000101000011100110011001110000000111100112121111221111222211111112111122221221222211122112221111212112112212211211111111111111111111111", "positions_angstrom": [[1.491, 1.993, 8.779], [2.223, 4.303, 10.127], [9.067, 2.102, 5.273], [6.66, 7.607, 12.653], [9.126, 8.83, 7.43], [6.16, 6.131, 13.049], [10.117, 4.784, 8.154], [3.852, 3.66, 6.442], [1.049, 8.034, 7.497], [4.054, 10.4, 11.702], [8.272, 7.332, 5.43], [5.706, 0.946, 8.0], [7.34, 1.828, 10.005], [0.522, 10.135, 8.612], [5.2, 6.271, 7.056], [8.322, 10.027, 5.235], [3.523, 3.583, 8.002], [0.724, 0.857, 9.597], [9.462, 3.911, 12.701], [6.923, 4.278, 15.708], [8.525, 10.382, 11.477], [2.605, 4.09, 5.529], [10.39, 8.672, 8.433], [1.604, 0.353, 10.84], [1.38, 6.364, 11.604], [8.585, 1.465, 11.013], [8.211, 9.102, 10.464], [0.97, 4.942, 10.911], [1.323, 4.971, 5.904], [8.034, 4.657, 5.626], [4.728, 7.453, 6.05], [4.507, 6.543, 8.504], [7.152, 0.854, 8.751], [3.943, 8.838, 6.346], [3.581, 8.026, 10.593], [4.949, 4.838, 6.352], [10.269, 4.976, 9.752], [9.481, 3.463, 7.45], [6.614, 1.457, 5.554], [8.233, 0.871, 7.532], [0.058, 4.29, 5.164], [7.276, 9.805, 9.334], [2.466, 1.582, 12.897], [3.851, 7.861, 9.123], [1.112, 4.947, 7.532], [1.286, 8.006, 5.885], [9.877, 1.567, 10.071], [3.526, 2.112, 10.374], [4.82, 10.1, 5.92], [6.773, 6.34, 7.317], [0.467, 3.907, 12.07], [9.593, 8.385, 9.856], [9.26, 3.594, 5.833], [5.319, 1.043, 6.409], [2.698, 3.006, 9.278], [5.521, 8.679, 12.969], [2.945, 1.03, 11.448], [9.29, 6.03, 7.515], [9.034, 8.709, 5.806], [0.013, 8.662, 5.156], [8.076, 6.075, 6.434], [2.578, 8.879, 5.496], [1.52, 6.485, 5.407], [8.101, 0.973, 5.909], [7.389, 7.912, 11.225], [4.069, 9.389, 12.977], [1.76, 7.111, 13.054], [2.244, 5.957, 14.076], [3.565, 8.89, 7.925], [4.25, 2.17, 6.013], [2.82, 8.361, 13.102], [7.123, 1.563, 13.996], [6.927, 5.376, 23.137], [0.661, 4.406, 16.836], [4.215, 5.613, 23.237], [4.646, 9.008, 19.608], [5.067, 7.066, 19.454], [8.892, 5.396, 12.415], [5.771, 8.877, 17.856], [4.332, 1.71, 23.276], [8.239, 0.261, 23.279], [2.52, 1.413, 19.056], [3.335, 3.712, 17.602], [9.292, 8.963, 19.09], [8.577, 8.253, 16.834], [6.997, 7.303, 22.451], [1.433, 3.569, 21.668], [5.294, 7.326, 23.67], [0.013, 3.493, 23.256], [8.308, 0.147, 18.443], [2.042, 3.134, 15.15], [8.581, 2.241, 18.98], [3.118, 6.22, 17.658], [9.056, 4.427, 16.242], [8.306, 1.378, 20.859], [8.75, 2.474, 16.615], [9.59, 9.083, 23.072], [2.458, 6.794, 20.151], [3.846, 5.377, 19.3], [6.19, 7.022, 15.897], [5.361, 3.476, 16.901], [8.056, 8.061, 23.844], [8.342, 6.186, 21.306], [9.205, 5.113, 22.831], [5.722, 1.96, 21.844], [1.412, 3.176, 18.316], [2.746, 2.119, 22.195], [4.926, 5.4, 21.422], [2.925, 9.175, 18.441], [2.361, 5.025, 22.674], [3.01, 0.002, 23.436], [8.514, 9.016, 21.362], [6.417, 3.881, 21.689], [6.695, 2.35, 18.242], [3.364, 9.554, 21.128], [2.265, 4.112, 19.911], [10.288, 6.773, 23.317], [4.205, 8.94, 22.906], [6.505, 6.866, 17.97], [6.406, 0.333, 17.729], [4.662, 3.66, 23.751], [5.523, 0.02, 23.397], [8.05, 3.3, 22.735], [0.328, 9.019, 17.535], [10.429, 7.101, 19.246], [9.076, 5.568, 19.577], [5.188, 1.506, 16.39], [9.417, 1.805, 22.614], [1.294, 6.964, 16.399], [0.238, 0.355, 23.224], [7.635, 3.962, 20.122], [2.413, 5.15, 15.884], [6.859, 0.12, 21.771], [1.728, 7.548, 18.335], [8.232, 5.508, 17.728], [2.908, 7.353, 23.132], [1.719, 0.223, 21.703], [5.596, 4.978, 18.284], [1.325, 6.83, 21.925], [5.83, 8.774, 21.503], [0.418, 1.873, 21.15], [0.071, 5.167, 21.245], [0.867, 8.799, 22.04], [5.825, 0.133, 19.736], [0.335, 7.784, 13.548], [9.361, 6.212, 15.233], [8.697, 1.845, 14.838], [10.411, 1.12, 14.504], [4.418, 4.728, 15.448], [9.344, 6.766, 13.477], [10.171, 7.673, 16.148], [5.735, 0.706, 14.76], [1.729, 1.444, 14.668], [2.036, 0.492, 16.293], [6.862, 10.111, 15.789], [5.925, 5.545, 14.758], [7.894, 7.997, 13.729], [9.381, 3.606, 14.302], [1.487, 0.183, 18.163], [9.993, 3.78, 19.041], [0.145, 1.551, 18.089], [7.325, 8.412, 15.489], [7.864, 7.51, 19.263], [8.659, 2.642, 12.087], [0.561, 9.968, 19.817], [4.158, 10.391, 14.276]]}, "structure_after_r2SCAN": {"cell_angstrom": [10.5, 10.5, 29.0], "elements": "O O O Si O O Si Si O O O O O O Si O O Si Si O O O Si O O Si Si Si Si O O O Si Si O O O O O O O O O Si O Si O O O O O O Si Si Si O Si O Si O Si O O Si O Si Si O O O O O O O Hf Hf O O O Hf O O O Hf O Hf Hf O O O O Hf O Hf O O Hf O Hf O Hf O O Hf O Hf O O O O O O Hf O O O O Hf Hf Hf O O O O O Hf O Hf O O O Hf Hf Hf O O Hf O Hf O O O O O O O Ga O O Ga Ga Ga Nb O O Ga O O Nb O O Ga O O O O", "tags": "0101010001001100011110011111000000101000011100110011001110000000111100112121111221111222211111112111122221221222211122112221111212112112212211211111111111111111111111", "positions_angstrom": [[1.491, 1.993, 8.779], [2.24, 4.288, 10.124], [9.067, 2.102, 5.273], [6.713, 7.567, 12.64], [9.126, 8.83, 7.43], [6.228, 6.089, 13.036], [10.117, 4.784, 8.154], [3.852, 3.66, 6.442], [1.049, 8.034, 7.497], [4.1, 10.364, 11.674], [8.272, 7.332, 5.43], [5.706, 0.946, 8.0], [7.354, 1.83, 9.996], [0.523, 10.138, 8.594], [5.2, 6.271, 7.056], [8.322, 10.027, 5.235], [3.523, 3.583, 8.002], [0.744, 0.843, 9.598], [9.479, 3.905, 12.681], [7.005, 4.23, 15.693], [8.513, 10.378, 11.479], [2.605, 4.09, 5.529], [10.39, 8.672, 8.433], [1.647, 0.318, 10.815], [1.394, 6.343, 11.598], [8.59, 1.459, 11.013], [8.219, 9.099, 10.463], [0.986, 4.926, 10.906], [1.323, 4.971, 5.904], [8.034, 4.657, 5.626], [4.728, 7.453, 6.05], [4.507, 6.543, 8.504], [7.152, 0.854, 8.751], [3.943, 8.838, 6.346], [3.488, 7.997, 10.575], [4.949, 4.838, 6.352], [10.282, 4.969, 9.749], [9.481, 3.463, 7.45], [6.614, 1.457, 5.554], [8.233, 0.871, 7.532], [0.058, 4.29, 5.164], [7.283, 9.804, 9.33], [2.524, 1.568, 12.862], [3.823, 7.847, 9.118], [1.112, 4.947, 7.532], [1.286, 8.006, 5.885], [9.9, 1.539, 10.097], [3.555, 2.086, 10.347], [4.82, 10.1, 5.92], [6.773, 6.34, 7.317], [0.481, 3.878, 12.049], [9.603, 8.392, 9.855], [9.26, 3.594, 5.833], [5.319, 1.043, 6.409], [2.708, 2.992, 9.277], [5.559, 8.626, 12.925], [2.99, 0.996, 11.424], [9.29, 6.03, 7.515], [9.034, 8.709, 5.806], [0.013, 8.662, 5.156], [8.076, 6.075, 6.434], [2.578, 8.879, 5.496], [1.52, 6.485, 5.407], [8.101, 0.973, 5.909], [7.419, 7.889, 11.206], [4.124, 9.361, 12.959], [1.81, 7.091, 13.04], [2.31, 5.923, 14.037], [3.565, 8.89, 7.925], [4.25, 2.17, 6.013], [2.868, 8.344, 13.094], [7.163, 1.559, 13.985], [7.038, 5.321, 23.107], [0.752, 4.389, 16.812], [4.326, 5.558, 23.207], [4.748, 8.964, 19.572], [5.153, 7.023, 19.422], [8.933, 5.395, 12.389], [5.903, 8.828, 17.837], [4.442, 1.656, 23.246], [8.35, 0.207, 23.249], [2.654, 1.378, 18.96], [3.426, 3.667, 17.555], [9.391, 8.91, 19.066], [8.668, 8.213, 16.814], [7.107, 7.249, 22.421], [1.543, 3.514, 21.638], [5.404, 7.271, 23.64], [0.123, 3.439, 23.226], [8.416, 0.098, 18.414], [2.088, 3.098, 15.131], [8.696, 2.192, 18.948], [3.22, 6.185, 17.628], [9.162, 4.404, 16.229], [8.419, 1.32, 20.832], [8.866, 2.445, 16.593], [9.7, 9.029, 23.042], [2.559, 6.751, 20.121], [3.939, 5.329, 19.271], [6.284, 6.968, 15.881], [5.456, 3.432, 16.885], [8.166, 8.007, 23.814], [8.453, 6.131, 21.276], [9.316, 5.058, 22.801], [5.833, 1.905, 21.814], [1.513, 3.132, 18.267], [2.856, 2.065, 22.165], [5.036, 5.345, 21.392], [3.036, 9.127, 18.394], [2.471, 4.971, 22.644], [3.12, -0.052, 23.406], [8.625, 8.962, 21.332], [6.528, 3.827, 21.659], [6.809, 2.306, 18.209], [3.474, 9.511, 21.096], [2.364, 4.057, 19.877], [10.399, 6.718, 23.287], [4.315, 8.885, 22.876], [6.605, 6.817, 17.952], [6.517, 0.296, 17.706], [4.773, 3.606, 23.721], [5.634, -0.034, 23.367], [8.161, 3.245, 22.705], [0.43, 8.977, 17.497], [10.53, 7.068, 19.223], [9.189, 5.522, 19.558], [5.266, 1.46, 16.383], [9.527, 1.75, 22.583], [1.383, 6.928, 16.374], [0.348, 0.301, 23.194], [7.75, 3.91, 20.099], [2.498, 5.128, 15.854], [6.97, 0.065, 21.741], [1.836, 7.51, 18.305], [8.33, 5.465, 17.715], [3.019, 7.299, 23.102], [1.829, 0.169, 21.673], [5.686, 4.926, 18.273], [1.435, 6.776, 21.895], [5.94, 8.72, 21.473], [0.527, 1.821, 21.116], [0.175, 5.108, 21.213], [0.977, 8.745, 22.01], [5.918, 0.094, 19.702], [0.395, 7.764, 13.551], [9.443, 6.187, 15.217], [8.737, 1.837, 14.818], [10.443, 1.124, 14.435], [4.498, 4.68, 15.428], [9.403, 6.747, 13.466], [10.268, 7.649, 16.123], [5.796, 0.673, 14.753], [1.758, 1.42, 14.621], [2.078, 0.438, 16.22], [6.953, 10.08, 15.755], [6.004, 5.491, 14.742], [7.948, 7.968, 13.71], [9.414, 3.602, 14.275], [1.595, 0.138, 18.11], [10.098, 3.733, 19.004], [0.252, 1.504, 18.06], [7.399, 8.374, 15.484], [7.964, 7.462, 19.242], [8.653, 2.657, 12.061], [0.691, 9.918, 19.772], [4.234, 10.356, 14.253]]}, "run_times": ["melt and quench of 2 cells with the learned potential PET-MAD, 64 runs (166 atoms): 2,062 to 4,913 s each on 4 vCPUs (AMD EPYC, Intel Xeon).", "r²SCAN relaxation, 128 runs (166 atoms): 105 to 1,262 s each on 16 vCPUs (AMD EPYC, Intel Xeon).", "HSE06 single point, 4 runs (166 atoms): 441 to 734 s each on 16 vCPUs (AMD EPYC)."]}